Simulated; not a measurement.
{"formula": "SrGa4Sn2", "space_group": "C2/c", "property": "electric field gradients and quadrupole couplings", "method": {"name": "r²SCAN", "program": "dft", "known_error": "In our tests on 74 crystals, 83 quadrupole couplings of various elements lay typically 10% from the measured ones, and within 25% four times in five, though small ones can be far off."}, "notes": ["The gradients are for atoms at rest. Vzz is the tensor's principal value of largest size. A coupling is the size of eQVzz/h, for the isotope's tabulated quadrupole moment Q (Stone, IAEA, INDC(NDS)-0833, 2021). A site's number counts its element's sites in the structure's order.", "Spin–orbit coupling is left out, which can move the gradients at and beside Sn. In our tests it moved some heavy elements' by next to nothing, and Bi's in Bi₂Se₃ by over half.", "The remaining notes are on the crystal's structure and ground state.", "r²SCAN puts grey tin, the reference for Sn, about 0.1 eV per atom too far below white tin, the metal (against the real difference in Mehl et al., arXiv:2010.07168). So a metal's formation energy can be about 0.1 eV too high for each Sn atom, as our fit to measured intermetallics also finds, with a wide scatter. That changes its energy above the hull only where elemental Sn is a competing phase."], "caution": "Some of these results are doubtful; see the notes after them.", "values": {"sites": {"Sr": {"Vzz_1e21_V_per_m2": -2.9, "asymmetry": 0.36, "isotope": "87Sr", "quadrupole_coupling_size_MHz": 21.4, "highest_NQR_line_MHz": 3.52}, "Ga1": {"Vzz_1e21_V_per_m2": 2.75, "asymmetry": 0.63, "Vzz_axis": "towards a neighbouring Sn", "isotope": "69Ga", "quadrupole_coupling_size_MHz": 11.4, "highest_NQR_line_MHz": 6.04}, "Ga2": {"Vzz_1e21_V_per_m2": -5.93, "asymmetry": 0.65, "Vzz_axis": "towards a neighbouring Sn", "isotope": "69Ga", "quadrupole_coupling_size_MHz": 24.5, "highest_NQR_line_MHz": 13.1}, "Sn": {"Vzz_1e21_V_per_m2": -17.3, "asymmetry": 0.19}}}, "structure": {"cell": {"a": 16.099, "b": 6.346, "c": 6.388, "beta": 90.3}, "sites": [["Sr", "4e", 0, 0.2468, 0.25], ["Ga", "8f", 0.082, 0.2643, 0.7553], ["Ga", "8f", 0.1662, 0.4254, 0.0783], ["Sn", "8f", 0.1775, 0.0776, 0.4132]], "relaxed_in": "r²SCAN", "starting_structure": "a calculated one from the Alexandria database"}, "ground_state": {"method": "r²SCAN", "program": "dft", "energy_above_hull_meV_per_atom": 120, "magnetic_order": "none"}, "notes_on_the_results": {"notes": ["By Löwdin's projections, Ga1's p orbital along the axis of Vzz holds 0.69 electrons, and the two across it 0.75 each on average; Ga2's p orbital along the axis of Vzz holds 0.73 electrons, and the two across it 0.60 each on average. These counts move charge from anions to cations, so they compare only between sites with like neighbours, and to about 0.03 electron. In our tests an imbalance of under 0.2 electron followed the gradient poorly.", "At Sr and Sn, a coarser mesh of k-points may change the gradient by up to a quarter, or by 0.04 × 10²¹ V/m² where it is small.", "The remaining notes are on the crystal's structure and ground state.", "Started from a learned potential's guess instead, DFT relaxes the crystal into another form, with space group C2/c and 24.22 Å³ per atom, which is 18 meV per atom lower, and which the energy above the hull doesn't count."]}, "run_times": {"this_property": ["r²SCAN single point with electric field gradients, 2 runs (14 atoms): 13 s (270 k-points) and 15 s (560 k-points) on 16 vCPUs (AMD EPYC).", "r²SCAN single point (14 atoms, 270 k-points): 20 s on 16 vCPUs (AMD EPYC).", "Together these used 13 vCPU-minutes."]}}